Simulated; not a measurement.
{"formula": "Y2PtAuAl4", "space_group": "Amm2", "property": "electric field gradients and quadrupole couplings", "method": {"name": "r²SCAN", "program": "dft", "known_error": "These runs use's own PAW data, which differ from the ground state's."}, "notes": ["The gradients are for atoms at rest. Vzz is the tensor's principal value of largest size. A coupling is the size of eQVzz/h, for the isotope's tabulated quadrupole moment Q (Stone, IAEA, INDC(NDS)-0833, 2021). A site's number counts its element's sites in the structure's order.", "Spin–orbit coupling is left out, which can move the gradients at and beside Pt and Au. In our tests it moved some heavy elements' by next to nothing, and Bi's in Bi₂Se₃ by over half.", "We haven't compared a gradient at Pt with measurement, so the known error doesn't cover it."], "caution": "Some of these results are doubtful; see the notes after them.", "values": {"sites": {"Y1": {"Vzz_1e21_V_per_m2": -8.01, "asymmetry": 0.95}, "Y2": {"Vzz_1e21_V_per_m2": -5.32, "asymmetry": 0.83}, "Pt": {"Vzz_1e21_V_per_m2": 13.0, "asymmetry": 0.05}, "Au": {"Vzz_1e21_V_per_m2": 12.8, "asymmetry": 0.26, "Vzz_axis": "along a", "isotope": "197Au", "quadrupole_coupling_size_MHz": 170, "highest_NQR_line_MHz": 85.7}, "Al1": {"Vzz_1e21_V_per_m2": 2.03, "asymmetry": 0.26, "isotope": "27Al", "quadrupole_coupling_size_MHz": 7.19, "highest_NQR_line_MHz": 2.13}, "Al2": {"Vzz_1e21_V_per_m2": 1.22, "asymmetry": 0.85, "isotope": "27Al", "quadrupole_coupling_size_MHz": 4.34, "highest_NQR_line_MHz": 1.18}}}, "structure": {"cell": {"a": 6.857, "b": 4.329, "c": 10.29}, "sites": [["Y", "2a", 0, 0, 0], ["Y", "2b", 0.5, 0, 0.1487], ["Pt", "2a", 0, 0, 0.2826], ["Au", "2b", 0.5, 0, 0.8643], ["Al", "4c", 0.1925, 0, 0.7131], ["Al", "4c", 0.2992, 0, 0.4338]], "relaxed_in": "r²SCAN", "starting_structure": "a calculated one from the Open Quantum Materials Database"}, "ground_state": {"method": "r²SCAN", "program": "dft", "energy_above_hull_meV_per_atom": 9, "magnetic_order": "none"}, "notes_on_the_results": {"notes": ["By Löwdin's projections in the DFT code, Au's d orbitals hold 9.48 electrons, and dxy + dx²−y² − (dxz + dyz)/2 − dz² is +0.01, with z along the axis of Vzz. These counts move charge from anions to cations, so they compare only between sites with like neighbours, and to about 0.03 electron. A positive imbalance makes Vzz more positive, but uneven p orbitals, which aren't counted, often outweigh it.", "The gradient at Pt is what is left of large parts that cancel.", "The gradient at Au is less sure than the known error says. Those of linear gold(I) were 11 to 38% too small, and those of square-planar gold(III) up to 1.9 mm/s off, most of all where the measured one is near zero.", "At Y1, Y2, Pt, Al1 and Al2, a coarser mesh of k-points may change the gradient by up to a quarter, or by 0.04 × 10²¹ V/m² where it is small.", "Where the asymmetry is near 1, Vzz's sign and axis say little."]}, "run_times": {"this_property": ["r²SCAN single point with electric field gradients (8 atoms, 2,700 k-points): 2.4 min on 4 vCPUs (Intel Xeon).", "r²SCAN single point with electric field gradients on a coarser k-mesh as a check (8 atoms, 1,344 k-points): 1.9 min on 4 vCPUs (Intel Xeon).", "r²SCAN single point (8 atoms, 576 k-points): 27 s on 4 vCPUs (AMD EPYC).", "Together these used 19 vCPU-minutes."]}}